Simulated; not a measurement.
{"formula": "RbAl(SO4)2", "space_group": "P-3m1", "property": "phonon spectrum", "method": {"name": "harmonic phonons by finite displacements in r²SCAN", "program": "Our DFT code for the forces and phonopy 4.13 for the interpolation, with our own scripts for the force constants and sums", "known_error": "In our tests of r²SCAN, 11 of 136 crystals with a measured structure had an imaginary mode, and in 7 crystals whose lowest mode was at 20i to 73i cm⁻¹, VASP's lay within 9 cm⁻¹ of it."}, "notes": ["The force constants are from frozen waves at 8 distinct wavevectors, on a superlattice that is at least 15 Å across.", "The LO–TO splitting is from Born charges and ε∞ found by perturbation theory in our DFT code with r²SCAN.", "The optical frequencies at Γ are without the shift of the longitudinal modes.", "The zone's boundary is listed only where a wave doubles the cell.", "The dispersion's lines are in the reciprocal axes of the conventional cell, and run from Γ up to the wave that doubles the primitive cell. A point with * is interpolated, which is least sure for the lowest branches, and can make a real mode imaginary. At ζ = 0 the longitudinal modes have their shift for that direction.", "A negative frequency is an imaginary one.", "The remaining notes are on the crystal's structure and ground state.", "The gap in r²SCAN is typically 20 to 30% too narrow, by our tests."], "caution": "Some of these results are doubtful; see the notes after them.", "values": {"has_imaginary_modes": true, "most_imaginary_frequency_cm-1": -139, "most_imaginary_at": "Γ", "highest_frequency_cm-1": 1316, "optical_frequencies_at_gamma_cm-1": [-139, -95, -95, 78, 78, 88, 116, 179, 179, 187, 187, 256, 353, 353, 420, 420, 458, 458, 482, 573, 597, 630, 630, 666, 666, 1101, 1101, 1118, 1122, 1150, 1150, 1225, 1314], "highest_longitudinal_frequency_at_gamma_cm-1": 1315, "frequencies_at_zone_boundary_cm-1": {"A": [-139, -98, -98, 49, 49, 53, 64, 64, 91, 116, 181, 181, 183, 183, 257, 354, 354, 421, 421, 458, 458, 526, 594, 597, 630, 630, 666, 666, 1101, 1101, 1122, 1122, 1150, 1150, 1313, 1316], "M": [-112, 41, 51, 70, 82, 88, 144, 158, 162, 174, 208, 219, 238, 248, 269, 352, 368, 398, 418, 434, 443, 469, 570, 586, 628, 656, 665, 676, 1094, 1102, 1110, 1154, 1172, 1226, 1247, 1309], "L": [-112, 51, 67, 70, 70, 85, 143, 155, 167, 174, 205, 218, 241, 248, 268, 351, 370, 398, 416, 434, 441, 470, 569, 586, 627, 652, 665, 678, 1095, 1102, 1109, 1154, 1174, 1231, 1239, 1306]}, "dispersion_cm-1": {"(ζ, 0, 0)": {"ζ = 0": [-139, -95, -95, 0, 0, 0, 78, 86, 88, 116, 179, 180, 187, 187, 256, 353, 416, 420, 458, 458, 478, 482, 573, 597, 630, 630, 666, 666, 1101, 1101, 1118, 1122, 1150, 1225, 1270, 1314], "ζ = 1/4*": [-116, -21, 39, 65, 65, 76, 95, 97, 152, 158, 194, 199, 203, 215, 244, 355, 410, 415, 422, 448, 450, 474, 571, 592, 627, 654, 664, 666, 1102, 1104, 1116, 1140, 1152, 1225, 1259, 1311], "ζ = 1/2": [-112, 41, 51, 70, 82, 88, 144, 158, 162, 174, 208, 219, 238, 248, 269, 352, 368, 398, 418, 434, 443, 469, 570, 586, 628, 656, 665, 676, 1094, 1102, 1110, 1154, 1172, 1226, 1247, 1309]}, "(ζ, ζ, 0)": {"ζ = 0": [-139, -95, -95, 0, 0, 0, 78, 86, 88, 116, 179, 180, 187, 187, 256, 353, 416, 420, 458, 458, 478, 482, 573, 597, 630, 630, 666, 666, 1101, 1101, 1118, 1122, 1150, 1225, 1270, 1314], "ζ = 1/3": [15, 70, 70, 71, 86, 86, 167, 167, 182, 214, 214, 216, 226, 226, 236, 369, 394, 394, 409, 429, 429, 447, 571, 571, 651, 659, 659, 669, 1100, 1100, 1135, 1135, 1169, 1237, 1237, 1308], "ζ = 1/2": [-112, 41, 51, 70, 82, 88, 144, 158, 162, 174, 208, 219, 238, 248, 269, 352, 368, 398, 418, 434, 443, 469, 570, 586, 628, 656, 665, 676, 1094, 1102, 1110, 1154, 1172, 1226, 1247, 1309]}, "(0, 0, ζ)": {"ζ = 0": [-139, -95, -95, 0, 0, 0, 78, 78, 109, 116, 179, 179, 187, 187, 256, 353, 353, 420, 420, 458, 458, 526, 594, 597, 630, 630, 666, 666, 1101, 1101, 1122, 1122, 1150, 1150, 1314, 1315], "ζ = 1/4*": [-139, -97, -97, 31, 31, 33, 73, 73, 102, 116, 180, 180, 185, 185, 257, 353, 353, 420, 420, 458, 458, 526, 594, 597, 630, 630, 666, 666, 1101, 1101, 1122, 1122, 1150, 1150, 1313, 1316], "ζ = 1/2": [-139, -98, -98, 49, 49, 53, 64, 64, 91, 116, 181, 181, 183, 183, 257, 354, 354, 421, 421, 458, 458, 526, 594, 597, 630, 630, 666, 666, 1101, 1101, 1122, 1122, 1150, 1150, 1313, 1316]}}, "density_of_states": {"bin_width_cm-1": 100, "percent_of_modes": [14, 12, 11, 5, 14, 6, 11, 0, 0, 0, 2, 13, 5, 3], "percent_imaginary": 4.1}, "mean_frequency_cm-1": null, "zero_point_energy_meV_per_atom": null, "vibrational_entropy_J_per_K_mol_atoms": null, "isochoric_heat_capacity_J_per_K_mol_atoms": null}, "structure": {"cell": {"a": 4.993, "c": 7.994}, "sites": [["Rb", "1a", 0, 0, 0], ["Al", "1b", 0, 0, 0.5], ["S", "2d", "1/3", "2/3", 0.297], ["O", "2d", "1/3", "2/3", 0.1159], ["O", "6i", 0.1727, 0.8273, 0.359]], "relaxed_in": "r²SCAN", "starting_structure": "a calculated one from the Materials Cloud three-dimensional crystals database, as copied in the data set Massive Atomic Diversity"}, "ground_state": {"method": "r²SCAN", "program": "our DFT code", "energy_above_hull_meV_per_atom": 35, "magnetic_order": "none"}, "notes_on_the_results": {"notes": ["There are imaginary modes at 6 of the 8 wavevectors that were calculated. The lowest calculated mode is 139i cm⁻¹ at Γ. It has 100% of its kinetic energy on O, and moves the atoms mostly perpendicular to c. O moves furthest. So the crystal would distort at 0 K, unless zero-point motion prevents it. Heat can make such a structure stable, which harmonic phonons can't show.", "The sums over the modes don't count as values, since they need every mode to be real. With every imaginary mode, which is 4.1% of all, taken as a real one of the same size, the sums over the zone give a mean frequency of 506 cm⁻¹, a zero-point energy of 94.0 meV per atom, and at 298 K an entropy of 19.6 and a heat capacity of 16.1 J/(K·mol of atoms). The lowest gap in the spectrum runs from 269 to 351 cm⁻¹.", "The remaining notes are on the crystal's structure and ground state.", "The crystal lies 35 meV per atom above another structure of this formula, one from OQMD in space group P-3."]}, "run_times": {"this_property": ["Our DFT code, r²SCAN single point, 42 runs: from 7 s (12 atoms, 72 k-points) to 65 s (24 atoms, 36 k-points) on 4 vCPUs (AMD EPYC), summing to 18 min.", "Our DFT code, r²SCAN single point, 30 runs: from 12 s (36 atoms, 24 k-points) to 30 s (72 atoms, 12 k-points) on 16 vCPUs, summing to 10 min.", "Our DFT code, r²SCAN DFPT permittivity and Born charges with their ground state (12 atoms, 75 k-points, further k-points of its own for the field's response): 10 s on 16 vCPUs (AMD EPYC).", "phonopy, phonon spectrum and thermal properties from given force constants (12 atoms): 4 s on 4 vCPUs (AMD EPYC).", "phonopy, phonon density of states from given force constants (12 atoms): 3 s on 4 vCPUs (AMD EPYC).", "phonopy, phonon dispersion from given force constants (12 atoms): 2 s on 4 vCPUs (AMD EPYC).", "Together these used 3.9 vCPU-hours."]}}